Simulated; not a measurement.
{"formula": "Li3FeRhO5", "space_group": "P-1", "property": "effective masses", "method": {"name": "r²SCAN+U without spin–orbit coupling or phonons, as the bare bands' conductivity masses, averaged over each edge's carriers at 300 K", "program": "The DFT code and BoltzTraP2 26.3.1"}, "notes": ["A carrier's mass is the harmonic mean over directions.", "The distance to the next band is the least at one k-point, among the states within 0.1 eV of the edge.", "The moments are held in their order, which a real crystal may have lost at 300 K. Another order, even of nearly the same energy, can halve or double a heavy mass.", "Values are capped at 50 mₑ. A heavier mass is only rough, and the interpolation's noise can make it far too light.", "These masses can depend strongly on the U, and with the same U two codes differed by a quarter in one of our tests. Real carriers in such a crystal may hop as small polarons, which are left out.", "The remaining notes are on the crystal's structure and ground state.", "r²SCAN+U can choose the wrong magnetic order, or give one to a crystal that really has none."], "caution": "Some of these results are doubtful; see the notes after them.", "values": {"electron_mass_mₑ": 19, "electron_masses_by_direction_mₑ": {"at 7° from a": 11, "at 20° from [111]": 19, "at 19° from [01−1]": "over 50"}, "electron_density_of_states_mass_mₑ": 11, "effective_density_of_conduction_states_at_300_K_per_cm3": 8.6e+20, "distance_to_the_next_conduction_band_of_its_spin_eV": 0.0, "hole_mass_mₑ": 14, "hole_masses_by_direction_mₑ": {"at 23° from the normal to the ac plane": 8.1, "at 21° from [1−11]": 14, "at 16° from [10−1]": 36}, "hole_density_of_states_mass_mₑ": 13, "effective_density_of_valence_states_at_300_K_per_cm3": 1.2e+21, "distance_to_the_next_valence_band_of_its_spin_eV": 0.0}, "structure": {"cell": {"a": 5.077, "b": 5.875, "c": 6.599, "alpha": 102.24, "beta": 97.5, "gamma": 106.66}, "sites": [["Li", "1a", 0, 0, 0], ["Li", "1c", 0, 0.5, 0], ["Li", "2i", 0.1987, 0.4033, 0.4002], ["Li", "2i", 0.3813, 0.7968, 0.811], ["Fe", "2i", 0.1946, 0.8931, 0.3904], ["Rh", "2i", 0.3975, 0.2994, 0.8021], ["O", "2i", 0.1008, 0.4329, 0.6971], ["O", "2i", 0.1006, 0.9561, 0.6939], ["O", "2i", 0.3099, 0.8498, 0.1156], ["O", "2i", 0.32, 0.3612, 0.0883], ["O", "2i", 0.4925, 0.2378, 0.5117]], "relaxed_in": "r²SCAN+U (U = 2.5 eV on Fe)", "starting_structure": "a guess, made by putting other elements into another crystal's structure, and relaxing or resizing it with learned potentials"}, "ground_state": {"method": "r²SCAN+U", "program": "dft", "energy_above_hull_meV_per_atom": 13, "magnetic_order": "antiferromagnetic"}, "notes_on_the_results": {"notes": ["Electrons: 11.0 mₑ at 7° from a, 18.7 at 20° from [111] and 66 at 19° from [01−1], with a harmonic mean of 18.8. Their density-of-states mass, with all bands and valleys, is 10.5 mₑ. At the edge's own wavevector, the next band of its spin lies 0.17 eV higher. Among the states within 0.1 eV of the edge, that vertical distance falls to zero.", "The gap of these bands, 0.40 eV, is well under HSE06's, 1.75, but HSE06 can overstate the gaps of such compounds, so either may be the nearer.", "The real crystal may be a metal, without these band edges.", "The magnetic cell is twice as large as the crystal's primitive cell. That folds the bands, so the next band can be the same one, brought from another wavevector.", "The remaining notes are on the crystal's structure and ground state.", "The crystal has moments on Rh, which has no U, and in our tests on such compounds the gap in r²SCAN+U was typically a third of HSE06's.", "The ground state leaves out spin–orbit coupling, which is strong on Rh, and can change or remove the moments, and with them the order and any gap."], "on_the_method": {"known_error": "We have no test on magnets or on bands as narrow as its electrons' and holes', whose masses depend strongly on the functional and the U, and whose real carriers often hop as small polarons."}}, "run_times": {"this_property": ["r²SCAN+U single point with band energies, 4 runs (40 atoms, 120 k-points, spin-polarised): from 44 s (bands at 82 k-points) to 5.1 min (bands at 320 k-points) on 16 vCPUs, summing to 12 min.", "BoltzTraP2, band interpolation and Boltzmann transport (40 atoms, 20 bands, 342 irreducible k-points): 5 s on 4 vCPUs (AMD EPYC).", "Together these used 3.3 vCPU-hours."]}}